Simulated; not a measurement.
{"formula": "Ca2MnPuO6", "space_group": "R-3", "property": "Bader charges", "method": {"name": "r²SCAN+U (U = 1.7 eV on Mn and 1 eV on Pu), with Bader's analysis of the density", "program": "our DFT code", "known_error": "In our tests on over 100 crystals, our DFT code's and VASP's mean charges of an element differed by 0.01 e in the median, and by about 0.3 e at most, in perchlorates, where our DFT code's match a calculation with all the electrons."}, "notes": ["A Bader charge is not an oxidation state: in a salt it's usually smaller, and in an alloy it also counts how the atoms share the space.", "Our own script averages the atoms' charges, and gives any maximum of the density on a bond between two like atoms of a non-metal or metalloid to those atoms.", "The values leave out spin–orbit coupling.", "The remaining notes are on the crystal's structure and ground state.", "In our tests on oxides, the gap in r²SCAN with a U missed measured ones by 0.5 eV on average, and was about as often too wide as too narrow.", "With spin–orbit coupling a gap in r²SCAN+U is usually too narrow, so it needn't be nearer the real one than the gap without.", "r²SCAN+U can choose the wrong magnetic order, or give one to a crystal that really has none."], "caution": "The crystal's structure or ground state is in some doubt; see the notes after the results.", "values": {"mean_charges_e": {"Ca": 1.6, "Mn": 2.01, "Pu": 2.38, "O": -1.26}, "mean_basin_volumes_Å3": {"Ca": 12.1, "Mn": 6.8, "Pu": 15.6, "O": 13.3}}, "structure": {"cell": {"a": 5.69, "c": 13.5}, "sites": [["Ca", "6c", 0, 0, 0.2329], ["Mn", "3a", 0, 0, 0], ["Pu", "3b", 0, 0, 0.5], ["O", "18f", 0.033, 0.4239, 0.7491]], "relaxed_in": "r²SCAN+U (U = 1.7 eV on Mn and 1 eV on Pu)", "starting_structure": "a calculated one from the Alexandria database"}, "ground_state": {"method": "r²SCAN+U", "program": "our DFT code", "energy_above_hull_meV_per_atom": 102, "magnetic_order": "ferromagnetic"}, "notes_on_the_results": {"notes": ["The remaining notes are on the crystal's structure and ground state.", "The ground state's moments on plutonium are the spins alone, without the orbital moments that spin–orbit coupling brings. The real moments on plutonium, and their order, may be quite different, or they may vanish."]}, "run_times": {"this_property": ["Our DFT code, r²SCAN+U single point with Bader charges (10 atoms, 8×8×8 k-mesh, spin-polarised): 22 s on 16 vCPUs (AMD EPYC)."]}}